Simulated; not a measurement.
{"formula": "AgSbS2", "space_group": "P2_1/m", "property": "effective masses", "method": {"name": "r²SCAN+rVV10 without spin–orbit coupling or phonons, as the bare bands' conductivity masses, averaged over each edge's carriers at 300 K", "program": "The DFT code and BoltzTraP2 26.3.1", "known_error": "In our tests against HSE06 with spin–orbit coupling, r²SCAN's mean masses were 8% off for the electrons of 12 semiconductors and 13% off for the holes of nine, which were mostly too light."}, "notes": ["The layers lie in the ab plane.", "By the lengths of its bonds it only just counts as layered, so the mass within its layers needn't be that of separate sheets.", "A carrier's mass is the harmonic mean over directions.", "The distance to the next band is the least at one k-point, among the states within 0.1 eV of the edge.", "Coordinates of k are in the reciprocal axes of the conventional cell.", "The remaining notes are on the crystal's structure and ground state.", "r²SCAN+rVV10 puts Cu's and Ag's filled d levels too high, so such a compound's gap is typically 0.6 to 1.1 eV too narrow, and can close."], "caution": "The crystal's structure or ground state is in some doubt; see the notes after the results.", "values": {"electron_mass_mₑ": 0.34, "electron_masses_by_direction_mₑ": {"at 11° from c": 0.21, "along b": 0.48, "at 11° from the normal to the bc plane": 0.52}, "electron_mass_within_layers_mₑ": 0.47, "electron_density_of_states_mass_mₑ": 0.7, "effective_density_of_conduction_states_at_300_K_per_cm3": 1.5e+19, "conduction_bottom_at": "near k = (0, 0.44, 0.5)", "distance_to_the_next_conduction_band_eV": 0.1, "hole_mass_mₑ": 0.75, "hole_masses_by_direction_mₑ": {"at 3° from [10−1]": 0.5, "along b": 0.99, "at 11° from [101]": 1.0}, "hole_mass_within_layers_mₑ": 0.79, "hole_density_of_states_mass_mₑ": 1.7, "effective_density_of_valence_states_at_300_K_per_cm3": 5.3e+19, "valence_top_at": "near k = (0.15, 0, 0.45)", "distance_to_the_next_valence_band_eV": 0.41}, "structure": {"cell": {"a": 7.788, "b": 3.852, "c": 6.059, "beta": 82.1}, "sites": [["Ag", "2e", -0.0506, 0.25, 0.1906], ["Sb", "2e", 0.5925, 0.25, 0.7108], ["S", "2e", 0.1879, 0.25, 0.4067], ["S", "2e", 0.6611, 0.25, 0.0929]], "relaxed_in": "r²SCAN+rVV10", "starting_structure": "a calculated one from the Alexandria database"}, "ground_state": {"method": "r²SCAN+rVV10", "program": "dft", "energy_above_hull_meV_per_atom": 45, "magnetic_order": "none"}, "notes_on_the_results": {"notes": ["The remaining notes are on the crystal's structure and ground state.", "The crystal's relaxation moved far from the starting structure.", "The crystal lies 45 meV per atom above another structure of this formula, a measured one (COD 9002733) in space group C2/c."]}, "run_times": {"this_property": ["r²SCAN+rVV10 single point with band energies, 2 runs (8 atoms, 60 k-points): 10 s (bands at 1 k-point) and 20 s (bands at 84 k-points) on 4 vCPUs (Intel Xeon).", "r²SCAN+rVV10 single point with band energies, 4 runs (8 atoms, 60 k-points): from 7 s (bands at 271 k-points) to 23 s (bands at 320 k-points) on 16 vCPUs (Intel Xeon), summing to 50 s.", "BoltzTraP2, band interpolation and Boltzmann transport (8 atoms, 4 bands, 572 irreducible k-points): 8 s on 4 vCPUs (AMD EPYC).", "Together these used 16 vCPU-minutes."]}}